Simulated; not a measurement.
{"formula": "TmTe", "space_group": "Fm-3m", "property": "the elastic constants, and the bulk, shear and Young's moduli", "method": {"name": "small strains, starting from the crystal as relaxed in PBE+U (U = 5 eV on Tm)", "program": "our DFT code", "run_in": "PBE+U", "as_run": ["Our DFT code strained the relaxed crystal, in PBE+U."], "in_general": "The cell is strained slightly along each independent direction, its atoms are relaxed, and the elastic constants are read from the stresses, in the ground state's own method and magnetic order. The moduli are Hill's means for a dense polycrystal at 0 K. They say how a perfect crystal gives at first, and nothing of when it yields or breaks. Our DFT code, VASP or ABINIT gives the forces and stresses, and our own scripts fit the constants to them. Outside our DFT code they also relax the atoms, and they correct VASP's stress for its cutoff.", "caveats": ["Its ground states have the 4f electrons of Tm in the valence, without multiplets, so a moment is a spin moment alone. The real Tm²⁺ ion also has a larger orbital moment."]}, "notes": ["Our DFT code strained the relaxed crystal, in PBE+U."], "values": {"bulk_modulus_in_GPa": 37, "shear_modulus_in_GPa": 25, "Young's_modulus_in_GPa": 62}, "structure": {"cell": {"a": 6.408}, "sites": [["Tm", "4a", 0, 0, 0], ["Te", "4b", 0.5, 0.5, 0.5]], "relaxed_in": "PBE+U (U = 5 eV on Tm)", "starting_structure": "a measured one from the Crystallography Open Database"}, "notes_on_the_results": {"notes": ["Elastic constants in GPa (atoms relaxed under strains of about 1%): C₁₁ = 89.6, C₁₂ = 10.2, C₄₄ = 18.6.", "A polycrystal, by Hill's mean: bulk modulus 36.7 GPa, shear modulus 25.3 GPa, Young's modulus 61.8 GPa, Poisson's ratio 0.22."]}, "run_times": {"this_calculation": ["Our DFT code, PBE+U relaxation in a fixed cell for the elastic constants, 3 runs (2 atoms, 9×9×9 k-mesh, spin-polarised, 1 step): 3 to 9 s each on 4 vCPUs (AMD EPYC), summing to 20 s."]}}